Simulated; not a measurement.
{"step": "CCHCHC* → CHCHC* + C*", "face": "C54-TiSi₂(131)", "about": "Part of a network of reactions for the thermal atomic layer deposition of TiSi2 on itself. The slab was cut from the crystal at rev-vdW-DF2's lattice (a = 4.805, b = 8.267, c = 8.541 Å), and is 7.5 Å thick, with its lowest 50% of atoms held and Si and Ti outermost. In rev-vdW-DF2 its surface energy is 10% above that of the lowest face that was tried, (111), at chemical potentials midway between those of the film's equilibria with its two neighbouring solids. In rev-vdW-DF2's tests of this slab with Cl, CO and an adatom, a finer k-mesh than the energies' moved an energy of adsorption by up to 0.01 eV (0.8%), a wider cell (where the site was the same) by 0.008 eV (0.5%), and more held layers by 0.01 eV (0.7%), where the percentages are of those energies' mean size. By rev-vdW-DF2's static energies this ending would take up more Si even at the film's Si-poor limit, so a lone fragment here binds to a face that would probably be partly covered. The film is taken to be this form of the crystal, though it may grow in another, or be amorphous.", "method": "Plane-wave PAW DFT in our DFT code. rev-vdW-DF2 made the structures and vibrations, from starts that learned potentials proposed, and r²SCAN+rVV10, optB88-vdW and RPBE are single points on those structures. optB88-vdW is close kin to rev-vdW-DF2, so their agreement shows little, and RPBE has no dispersion, so it binds large fragments too weakly. A star marks what is adsorbed. Each fragment is alone in its cell on a clean face, where a film that grows is crowded and rough. Energies are electronic, with no zero-point energy unless they say so. The slab is Ti24Si48, with its lowest 36 atoms held, in a cell of 1.11 nm² by 22.5 Å, with a dipole correction. Its k-mesh is 2×2 shifted for structures and 3×3 shifted for energies, which are extrapolated from a Gaussian smearing of 0.2 eV. Each energy had a search for lower electronic states. rev-vdW-DF2's also tested for a magnet, and the other methods have spin only where it found one. Wavenumbers are with the slab held still, so by the reduced mass the stretch of a bond to one of its atoms is too low, by up to about half where that atom is much the lighter. Reactants and products are each at their lowest found, and apart, from runs that aren't among those timed here. Atoms count as bonded within 1.22 times the sum of their covalent radii plus 0.1 Å, and hollows of different stacking aren't told apart.", "search": "The learned potential PET-MAD began 18 scans and 40 guesses with the bonds half made, and refined the lowest, which it also tried at 24 other places. Another learned potential climbed from 32 copies of the lowest tops. DFT tried 3 of the lowest paths, and a lower one may exist. Moves between sites and conformers are taken to be faster than the step. One calculator jumped between all these structures, which is the likely cause of any warning on its trajectory's energy.", "known_errors": ["Against 15 barriers of small molecules on Ru, Rh, Ir and NiAl, derived from measurements (three are those of functionals that match molecular beams, one of them RPBE), the mean absolute error was 0.41 eV (46% of the mean size) in rev-vdW-DF2, 0.50 (55%) in r²SCAN+rVV10, 0.35 (39%) in optB88-vdW and 0.16 (18%) in RPBE. On average rev-vdW-DF2 put the 7 from the gas 0.56 eV (77%) too low, the 5 splittings on the surface 0.29 eV (31%) too low and the 3 recombinations 0.28 eV (22%) too high. In rev-vdW-DF2, 29 differences between them of over 0.2 eV (0.87 on average) were 58% off, and 86% had the right sign. So rev-vdW-DF2 missed our pass mark (0.2 eV and 25%, with differences under 50% off and 85% right in sign). RPBE met it. Trends between faces are barely tested. No measured case had a halogen, a precursor or a large ligand, or was on Mo or a silicide.", "A random 162 steps were searched again on PET-MAD alone, about three times as hard and from another seed. In rev-vdW-DF2 its top was over 0.1 eV lower (about 14% of a typical barrier) in 24, and that much higher in 11. Only 10 of the lower ones were converged saddles that lead to the products, and those were at most 0.5 eV lower.", "As a test of the program alone, VASP made r²SCAN+rVV10 single points on the same structures for 1099 steps of smaller fragments without spin. Its barriers differed from our DFT code's by a mean 0.004 eV (0.6% of their mean size), and by at most 0.03."], "outcome": "The top is a saddle that was converged on DFT's forces, with a negative curvature along its mode. DFT relaxations from its two sides gave the structures before and after it. Those could stop at 0.05 eV/Å, so either may be a shelf and no true minimum.", "top_above_the_reactants_eV": {"rev-vdW-DF2": 1.6, "r²SCAN+rVV10": 1.67, "optB88-vdW": 1.52, "RPBE": 1.71, "range": "0.19 eV, 12% of their mean size (0.15 eV without RPBE)"}, "reaction_energy_eV": {"rev-vdW-DF2": 0.52, "r²SCAN+rVV10": 0.39, "optB88-vdW": 0.39, "RPBE": 0.56, "range": "0.17 eV, 37% of their mean size (0.13 eV without RPBE)", "signs": "agree"}, "rates": {"about": "By transition-state theory, at kT/h over the highest in free energy of the top and the two sides, with no tunnelling, diffusion or count of equivalent paths. Where two fragments meet, a constant is per site, and is to be multiplied by both coverages. The adsorbate's atoms vibrate harmonically on a rigid slab, with imaginary modes and those under 50 cm⁻¹ raised to that, which understates the entropy of what is loosely bound.", "°C": [200, 300, 400], "forward": {"rev-vdW-DF2_zero_point_change_to_the_top_eV": -0.08, "rev-vdW-DF2_prefactor_over_the_top_at_300_°C_per_s": "8.8e+12", "log10_rate_constant_per_s": {"rev-vdW-DF2": [-3.3, -0.4, 1.6], "r²SCAN+rVV10": [-4.0, -1.0, 1.1], "optB88-vdW": [-2.5, 0.2, 2.2], "RPBE": [-4.5, -1.4, 0.8], "range": [2.0, 1.6, 1.4], "range_without_RPBE": [1.5, 1.2, 1.1]}}, "backward": {"rev-vdW-DF2_zero_point_change_to_the_top_eV": -0.01, "rev-vdW-DF2_prefactor_over_the_top_at_300_°C_per_s": "4.2e+12", "log10_rate_constant_per_s": {"rev-vdW-DF2": [1.2, 3.2, 4.6], "r²SCAN+rVV10": [-0.8, 1.5, 3.2], "optB88-vdW": [0.7, 2.8, 4.2], "RPBE": [0.5, 2.6, 4.1], "range": [2.0, 1.7, 1.4], "range_without_RPBE": [2.0, 1.7, 1.4]}}}, "in_rev-vdW-DF2": {"apart": {"CCHCHC*": "C to 2 Si and 1 Ti; C to 1 Ti (×2); C to 1 Si and 2 Ti", "C*": "C to 2 Si and 2 Ti", "CHCHC*": "C to 2 Si and 1 Ti; C to 1 Ti; C to 1 Si and 1 Ti"}, "along_the_path": {"before": {"eV_against_the_top_on_the_structures_mesh": -1.47, "parting_C4–C6_Å": 1.45, "bonded": "C to 2 Si and 1 Ti; C to 1 Ti; C to 2 Si and 2 Ti"}, "top": {"eV_against_the_top_on_the_structures_mesh": 0.0, "parting_C4–C6_Å": 2.43, "bonded": "C to 2 Si and 1 Ti; C to 1 Ti; C to 2 Ti; C to 2 Si and 2 Ti"}, "after": {"eV_against_the_top_on_the_structures_mesh": 0.0, "parting_C4–C6_Å": 2.43, "bonded": "C to 2 Si and 1 Ti; C to 1 Ti; C to 2 Ti; C to 2 Si and 2 Ti"}}, "at_the_top": {"bonds_to_the_slab_Å": {"C1–Si(s)": [1.83, 1.95], "C1–Ti(s)": [2.16], "C2–Ti(s)": [2.29], "C4–Ti(s)": [2.23, 2.27], "C6–Si(s)": [1.8, 1.84], "C6–Ti(s)": [2.08, 2.18]}, "own_bonds_Å": {"C1–C2": 1.43, "C2–H3": 1.1, "C2–C4": 1.4, "C4–H5": 1.1}, "bader_charge_e": -4.17, "bader_charges_e": {"C1": -1.57, "C2": -0.1, "H3": 0.04, "C4": -0.51, "H5": 0.04, "C6": -2.08}, "work_function_eV": {"clean": 4.38, "with_it": 4.29}, "d_band_centre_of_the_bonded_atoms_when_clean_eV": 1.04, "largest_move_of_a_slab_atom_Å": 0.64, "wavenumbers_cm-1": "73 266 277 382 392 413 457 471 692 744 861 865 1014 1154 1221 1330 2977 3011", "structure_Å": "C1 0.00 0.00 0.75; C2 0.84 -0.40 1.83; H3 0.76 0.06 2.83; C4 1.83 -1.34 1.52; H5 2.47 -1.73 2.33; C6 0.38 -2.88 0.33; Si(s) 0.09 -1.35 -0.65; Si(s) -0.88 1.46 0.10; Ti(s) 2.00 0.25 -0.03; Ti(s) 2.45 -2.55 -0.29; Ti(s) -1.66 -3.04 -0.05; Si(s) 0.84 -4.62 0.39"}}, "doubts": ["Some of these results are doubtful; see the notes after them."], "notes_on_the_results": {"doubts": ["C* moves an atom of the slab by 0.88 Å, so it doesn't simply lie on the face as that was cut.", "On a rigid slab the saddle has no imaginary mode, so its lowest one is left out of the rates."]}, "run_times": ["a search for a fragment's poses with the learned potential PET-MAD (78 atoms): 600 s on 16 vCPUs (AMD EPYC).", "a search for a step's saddles with the learned potential PET-MAD (78 atoms): 647 s on 16 vCPUs (AMD EPYC).", "rev-vdW-DF2 search for a saddle and its ends in our DFT code, with the learned potential PET-MAD choosing the steps (78 atoms): 659 s on 16 vCPUs (AMD EPYC).", "rev-vdW-DF2 relaxation of a slab in our DFT code (72 atoms): 31 s on 16 vCPUs (AMD EPYC).", "rev-vdW-DF2 single point on a slab in our DFT code, with a search for lower electronic states, 3 runs (72 to 78 atoms): 17 to 210 s each on 16 vCPUs (AMD EPYC, Intel Xeon).", "r²SCAN+rVV10 single point on a slab in our DFT code, with a search for lower electronic states, 2 runs (72 to 78 atoms): 97 to 175 s each on 16 vCPUs (AMD EPYC, Intel Xeon).", "optB88-vdW single point on a slab in our DFT code, with a search for lower electronic states, 2 runs (72 to 78 atoms): 35 to 41 s each on 16 vCPUs (AMD EPYC).", "RPBE single point on a slab in our DFT code, with a search for lower electronic states, 2 runs (72 to 78 atoms): 38 to 53 s each on 16 vCPUs (Intel Xeon).", "searches for saddles and their ends with a learned potential, and not DFT (78 atoms): 36 s on one shared H100.", "rev-vdW-DF2 force constants of an adsorbate by finite differences in our DFT code (78 atoms): 988 s on 16 vCPUs (Intel Xeon)."]}